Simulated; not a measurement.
{"formula": "TaB", "space_group": "Cmcm", "property": "barrier to an atom's migration", "of": {"atom": "B", "mechanism": "vacancy", "path": "the easiest"}, "method": {"name": "r²SCAN in a supercell, on paths from nudged elastic bands in the learned potential PET-MAD", "program": "The DFT code, with UPET 0.3.1 and ASE 3.30 for the paths"}, "notes": ["The barrier is the least energy, above the lowest form of one isolated vacancy, at which the hops that were found join into an endless path. The energy to make the vacancy, its binding to other defects, and zero-point motion are left out.", "The supercell has 48 atoms and repeats every 8.7 Å, with the crystal's lattice held. The vacancy is neutral, since the crystal is a metal.", "The potential's own values and the size corrections come from structures that the learned potential PET-MAD relaxed and DFT didn't. The potential was trained on r²SCAN.", "Each energy has its own size correction, for the strain between the defect and its periodic copies, which the potential finds in a cell of 288 atoms.", "Fixed settings of the search for hops, unless a run says otherwise: BFGS relaxes the defect's forms to 0.015 eV/Å or for 150 steps, whichever comes first. A band starts with 5 to 9 images between its ends, and has springs of 1 eV/Å² and the improved tangent. FIRE moves it to 0.3 eV/Å or for 25 steps, and then, with its top image climbing and looser limits for the others, to 0.04 eV/Å or for 80 steps. A band that passes a resting place is split there. A top image that hasn't settled is then moved on its own, by BFGS. A hop is given up if its ends relax to other places, if over 0.12 eV/Å is left on its top image, or if an atom jumps over 2.2 Å between images. In a larger cell BFGS relaxes each form and saddle to 0.01 eV/Å or for 110 steps, with a saddle kept from moving along its band. Any band still running 120 minutes into the search is stopped, and so is any relaxation at 180 minutes.", "Fixed settings of DFT's correction of a hop: it takes up to 10 quasi-Newton steps, which start from the potential's force constants and move no atom over 0.2 Å. They end once the next is predicted to change the energy by under 0.02 eV, or 0.06 after the last that is allowed, and that change is added. A saddle whose first forces reach 0.15 eV/Å (rms) is also tested by a step off it, if any step is left.", "The values leave out spin–orbit coupling."], "caution": "Some of these results are doubtful; see the notes after them.", "values": {"barrier_eV": 1.59, "path_crosses_the_crystal": "along c", "hops_calculated_in_DFT": [{"between": "two B sites", "length_Å": 1.89, "direction": "in the bc plane", "saddle_above_the_lowest_form_eV": 1.59}], "neighbours_of_the_moving_atom": {"at_the_limiting_saddle": "4 Ta at 2.24 Å and 2 B at 2.43 Å", "nearest_other_atom_there": "Ta at 3.14 Å", "nearest_Ta_there_had_they_not_moved": "2.21 Å", "nearest_Ta_when_it_is_on_its_lattice_site": "7 at 2.39 to 2.56 Å"}, "size_correction_in_the_barrier_eV": -0.01, "by_the_learned_potential_alone": {"barrier_eV": 2.03, "energies_along_the_limiting_hop_without_size_correction_eV": [0.0, 0.52, 1.62, 2.04, 1.45, 0.44, 0.01], "limiting_hop_bows_by_Å": 0.0}}, "structure": {"cell": {"a": 3.279, "b": 8.683, "c": 3.155}, "sites": [["Ta", "4c", 0, 0.1455, 0.25], ["B", "4c", 0, 0.44, 0.25]], "relaxed_in": "r²SCAN", "starting_structure": "a measured one from the Crystallography Open Database"}, "ground_state": {"method": "r²SCAN", "program": "dft", "energy_above_hull_meV_per_atom": 0, "magnetic_order": "none"}, "notes_on_the_results": {"notes": ["On the potential's vacancy and saddle, r²SCAN found forces of 0.14 eV/Å (rms). Relaxing them in r²SCAN moved atoms by up to 0.04 Å. That took 1 step for the vacancy and 1 step for the saddle.", "No barrier is given for all three directions, since the search in the learned potential found no path in all three directions among the hops of up to 6.2 Å that it screened. It dropped 5 of those, for lying over about 5 eV halfway or for sliding to another resting place. Longer hops weren't tried.", "In the supercell the potential has 2.04 eV for the saddle that limits its own easiest path, and on the same structures, with no atom moved, a second potential, PET-OMat, has 1.84 eV.", "The search follows a limited number of forms and hops, and can miss a lower path. Of 6 candidate hops, 1 was followed to a saddle."]}, "run_times": {"this_property": ["The learned potential PET-MAD, relaxations and nudged elastic bands for a vacancy's hops (47 atoms, at least 1 path, minima and saddles relaxed again with 287 atoms): 1.9 min on 16 vCPUs (AMD EPYC).", "The learned potential PET-MAD, finite-difference Hessian to precondition DFT's steps, 2 runs (47 atoms): 32 to 33 s each on 4 vCPUs (AMD EPYC).", "r²SCAN single point, 4 runs (47 atoms, 5×5×5 k-mesh): 30 to 51 s each on 16 vCPUs, summing to 2.6 min.", "Together these used 78 vCPU-minutes."]}}